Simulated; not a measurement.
{"formula": "Ba3InO", "space_group": "Pm-3m", "property": "electric field gradients and quadrupole couplings", "method": {"name": "r²SCAN+rVV10", "program": "dft", "known_error": "In our tests on 74 crystals, none a known magnet or with a U, 83 quadrupole couplings lay typically 10% from the measured ones, but small ones can be far off, and in four salts with nearly degenerate d orbitals Fe's Mössbauer splittings were mostly 1.6 to 3 times too large."}, "notes": ["The gradients are for atoms at rest. Vzz is the tensor's principal value of largest size. A coupling is the size of eQVzz/h, for the isotope's tabulated quadrupole moment Q (Stone, IAEA, INDC(NDS)-0833, 2021).", "Spin–orbit coupling is left out, which can move the gradients at and beside In. In our tests it moved some heavy elements' by next to nothing, and Bi's in Bi₂Se₃ by over half.", "The gradients are those of the magnetic state, whose order, uneven filling of the orbitals or slight distortion can give a site a gradient or an asymmetry that the structure's symmetry forbids. Where it makes a site's atoms differ, the largest is given. An NQR line leaves out the hyperfine field of that order, which would split it."], "caution": "The crystal's structure or ground state is in some doubt; see the notes after the results.", "structure": {"cell": {"a": 5.475}, "sites": [["Ba", "3c", 0, 0.5, 0.5], ["In", "1a", 0, 0, 0], ["O", "1b", 0.5, 0.5, 0.5]], "relaxed_in": "r²SCAN+rVV10", "starting_structure": "a calculated one, made by putting other elements into a structure from the Materials Project or the Crystallography Open Database and relaxing it with the learned potential PET-OMat"}, "values": {"sites": {"Ba": {"Vzz_1e21_V_per_m2": -13.8, "asymmetry": 0.0, "Vzz_axis": "along ⟨100⟩ (towards a neighbouring O)", "isotope": "137Ba", "quadrupole_coupling_size_MHz": 78.9, "highest_NQR_line_MHz": 39.4}, "In": {"Vzz_1e21_V_per_m2": 0.0}, "O": {"Vzz_1e21_V_per_m2": 0.0}}}, "ground_state": {"method": "r²SCAN+rVV10", "program": "dft", "energy_above_hull_meV_per_atom": 0, "magnetic_order": "ferromagnetic"}, "notes_on_the_results": {"notes": ["Among the atoms of Ba, Vzz lies along 3 different directions.", "The remaining notes are on the crystal's structure and ground state.", "DFT often gives a metal weak moments that the real one lacks, so this one's may not be real."]}, "run_times": {"this_property": ["r²SCAN+rVV10 single point with electric field gradients (5 atoms, 2,916 k-points, spin-polarised): 18 s on 16 vCPUs (AMD EPYC).", "r²SCAN+rVV10 single point with electric field gradients (5 atoms, 1,372 k-points, spin-polarised): 48 s on 4 vCPUs (Intel Xeon).", "Together these used 8.0 vCPU-minutes."]}}